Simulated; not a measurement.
{"film": "amorphous In–Ga oxide (In:Ga = 2:1)", "defect": "one added O", "method": "Plane-wave PAW DFT in our DFT code, at the one k-point (¼, ¼, ¼) and at the film's own fixed lattice. r²SCAN found the structures, with the middle of a smooth cutoff at 330 eV in the searches and then at 540 eV. HSE06, DD-PBE0 and HISS are single points at those structures, at 510 eV. DD-PBE0 has 1/ε∞ = 0.259 of exact exchange, by the film's calculated ε∞, and HISS is a double range-separated hybrid. An even number of electrons was relaxed without spin, and then tested for a lower magnetic state in r²SCAN, but in the hybrids only at a peroxide's saddles with a narrow gap. \"HSE06, relaxed\" is no single point, but has each structure converged again in HSE06. At each charge DFT relaxed starting structures about the site. Where a first round of those gave a form of the wanted sort, with an even number of electrons, a learned potential proposed more. The lowest form of that sort was taken, which needn't be the lowest in the cell. Where hops were searched, it then settled, step by step, into any lower minimum that it reaches with its charge kept, either over less than 0.2 eV or, if that minimum is no hop away, by a way no higher than its lowest hop. The film wasn't annealed about it. At −2 the added O is an oxide ion like the rest, and is taken to be the one that is left over when all O are matched to the perfect film's sites by the least movement. At 0 two O are bonded, as a peroxide. The first starts lay within about 3.5 Å of the chosen O, and were followed wherever they relaxed to. The charge −1, which has one hole within 4.2 Å of the added O, was searched from their forms. A single hole counts as trapped if two atoms have at least 0.45 of its spin in r²SCAN, by Hirshfeld's moments. r²SCAN tends to spread a hole, and to distort the film too little about it. It may find none where a hybrid would, and the hybrids' single points may bind one too weakly. That, or a missed form, would make the correlation energy U too low. So a hole was also relaxed in HSE06 directly, with the metals pushed back from one O near the defect, and the spin set there. It began from r²SCAN's lowest minimum, or from the form with no hole, and r²SCAN's starts may include its result. In \"HSE06, relaxed\", levels and comparisons between sites take the lower of the two forms, unless that hole went over 4.2 Å away. Where it's over 0.1 eV the lower, those comparisons leave out the other methods' values that involve this charge, as a film's means always do. They leave out those values in every method where HSE06's hole didn't stay at the defect, and r²SCAN's lies over 0.2 eV above one that spread or went elsewhere. A formation energy has the Fermi level at the same method's conduction edge, counts O from ½O₂ at rest, and has Kumagai and Oba's correction for a charge's images. A level (q/q′) is the Fermi level at which those charges' lowest forms tie. Unless they say otherwise, levels are counted from the same method's conduction edge in the perfect cell, with its atoms at rest, so a positive one is in the band. The valence edge is that cell's highest filled level, and a level under it means that the holes would rather be in the band. Two charges' forms may lie at different places, and what is calculated from both then includes the energy of that move. A site that has no such form, as one that traps nothing, has no value. Two sites that lead to one form count once. Each quantity is over the sites that have it in all the methods shown, if there are at least four, and a method that lacks over a fifth of its sites isn't shown. Any groups are by the metals about the defect's anion, or for a level or a filling about the O that was taken out.", "film's_making": "The film is modelled by 8 cubic, periodic and stoichiometric cells of 180 atoms, with no surface and no hydrogen of their own. A learned potential cooled each from a melt, at 10 K/ps from 1,900 to 700 K, at no pressure. r²SCAN relaxed the cells to zero pressure, though a cube keeps a shear stress of about 1 GPa, and aged them: it put a vacancy (neutral, and +2) or a proton at each O, or a hydride beside each metal atom, relaxed, undid that and relaxed again, and kept any form that was over 0.04 eV lower with no O–O or metal–metal bond. A wider search can still find lower ones. A sputtered or ALD film isn't made so, and its structure may differ.", "known_errors": {"levels": "At 30 sites of ten such defects in three compositions, r²SCAN's search was repeated with up to twice the starts and other random shakes. Of their 55 forms, 51 kept their energy within 0.05 eV. The other four differed by 0.3 to 0.5 eV (20 to 35% of r²SCAN's mean gap), two each way, so a search can miss a lower form. In cells four times as large, relaxed again in r²SCAN at the lower cutoff and with no new search, 55 formation energies moved by 0.13 eV, and 39 levels by 0.12 (root mean squares; both about 9% of that gap). Those of charged added O, of two holes and of two trapped electrons moved by up to 0.5. At the same structures, 16 r²SCAN levels differed in VASP by 0.04 eV, and 47 formation energies by 0.08 (root mean squares; 3 and 6% of that gap). From each method's conduction edge, 27 two-electron levels of added O, and of N, F or Cl in an O's place, lay on average 0.60 eV higher in r²SCAN than in the RPA with G₀W₀'s edge, and 0.42 higher in HSE06 (20 and 14% of G₀W₀'s gap). DD-PBE0's and HISS's differed from the RPA's by 2 and 4% of it (root mean squares)."}, "lab_check": {"levels": "No energy or level of this defect in an amorphous film was compared with a measurement, so those and their trends with composition are unchecked. We found no sound measured energy of a peroxide of In, Ga or Zn. In crystals, the enthalpies of making Li₂O₂, SrO₂ and BaO₂ from their metals' oxides and O₂ were compared with measured ones, at 298 K and with r²SCAN's harmonic modes. HSE06's were too high by 0.29 eV for each added O (a root mean square; 49% of their size), which misses our bar of 0.2 eV, DD-PBE0's by 49%, HISS's by 41% and r²SCAN's by 27%. HSE06's changes between metals were off by 17% of the measured changes, within our bar of 50%. HSE06's gap of amorphous InGaZnO₄ is 21% under measured ones, and DD-PBE0's and HISS's are 8 to 9% over."}, "density_g/cm³": 6.44, "sites": "16 in 8 cells, each an O that was chosen at random, apart from its cell's others", "of_which_are_in_a_lower_form_of_their_cell,_to_which_the_defect_led,_and_needn't_be_typical": 4, "of_which_had_their_hops_searched,_and_so_could_settle_lower": 15, "mean_gap_eV": {"r²SCAN": 1.42, "HSE06": 2.42, "DD-PBE0": 3.2, "HISS": 3.38, "HSE06, relaxed": 2.48}, "sites_with_a_form_from_r²SCAN's_search,_by_charge": {"0": 16, "−1": 16, "−2": 16}, "sites_with_both_even_charges,_by_the_stablest_at_the_conduction_edge": {"r²SCAN": {"−2": 16}, "HSE06": {"−2": 16}, "DD-PBE0": {"−2": 16}, "HISS": {"−2": 16}, "HSE06, relaxed": {"−2": 16}}, "the level (0/−2) from the conduction edge, in eV": {"sites": 16, "mean": {"r²SCAN": -0.66, "HSE06": -0.8, "DD-PBE0": -1.14, "HISS": -1.26, "HSE06, relaxed": -0.84}, "standard_deviation": {"r²SCAN": 0.2, "HSE06": 0.23, "DD-PBE0": 0.24, "HISS": 0.29, "HSE06, relaxed": 0.23}, "least": {"r²SCAN": -1.07, "HSE06": -1.31, "DD-PBE0": -1.66, "HISS": -1.89, "HSE06, relaxed": -1.35}, "most": {"r²SCAN": -0.37, "HSE06": -0.46, "DD-PBE0": -0.79, "HISS": -0.81, "HSE06, relaxed": -0.5}}, "the level (0/−1) from the conduction edge, in eV": {"sites": 16, "mean": {"HSE06, relaxed": -0.31}, "standard_deviation": {"HSE06, relaxed": 0.34}, "least": {"HSE06, relaxed": -1.13}, "most": {"HSE06, relaxed": 0.22}}, "the level (−1/−2) from the conduction edge, in eV": {"sites": 15, "mean": {"HSE06, relaxed": -1.37}, "standard_deviation": {"HSE06, relaxed": 0.19}, "least": {"HSE06, relaxed": -1.73}, "most": {"HSE06, relaxed": -1.1}}, "the level (0/−2) over the valence edge, in eV": {"sites": 16, "mean": {"r²SCAN": 0.75, "HSE06": 1.62, "DD-PBE0": 2.06, "HISS": 2.12, "HSE06, relaxed": 1.64}, "standard_deviation": {"r²SCAN": 0.2, "HSE06": 0.23, "DD-PBE0": 0.24, "HISS": 0.29, "HSE06, relaxed": 0.23}, "least": {"r²SCAN": 0.43, "HSE06": 1.2, "DD-PBE0": 1.64, "HISS": 1.59, "HSE06, relaxed": 1.24}, "most": {"r²SCAN": 1.16, "HSE06": 2.02, "DD-PBE0": 2.46, "HISS": 2.59, "HSE06, relaxed": 2.05}}, "the level (0/−1) over the valence edge, in eV": {"sites": 16, "mean": {"HSE06, relaxed": 2.16}, "standard_deviation": {"HSE06, relaxed": 0.34}, "least": {"HSE06, relaxed": 1.46}, "most": {"HSE06, relaxed": 2.77}}, "the level (−1/−2) over the valence edge, in eV": {"sites": 15, "mean": {"HSE06, relaxed": 1.11}, "standard_deviation": {"HSE06, relaxed": 0.2}, "least": {"HSE06, relaxed": 0.75}, "most": {"HSE06, relaxed": 1.49}}, "the correlation energy U, which is the second electron's level less the first's, in eV": {"sites": 16, "mean": {"HSE06, relaxed": -1.05}, "standard_deviation": {"HSE06, relaxed": 0.29}, "least": {"HSE06, relaxed": -1.47}, "most": {"HSE06, relaxed": -0.45}}, "the formation energy at charge 0, in eV": {"sites": 16, "mean": {"r²SCAN": 0.81, "HSE06": 0.98, "DD-PBE0": 0.97, "HISS": 0.88, "HSE06, relaxed": 0.98}, "standard_deviation": {"r²SCAN": 0.18, "HSE06": 0.22, "DD-PBE0": 0.22, "HISS": 0.29, "HSE06, relaxed": 0.21}, "least": {"r²SCAN": 0.42, "HSE06": 0.53, "DD-PBE0": 0.51, "HISS": 0.3, "HSE06, relaxed": 0.54}, "most": {"r²SCAN": 1.09, "HSE06": 1.3, "DD-PBE0": 1.29, "HISS": 1.34, "HSE06, relaxed": 1.28}}, "the formation energy at charge −1, in eV": {"sites": 15, "mean": {"HSE06, relaxed": 0.67}, "standard_deviation": {"HSE06, relaxed": 0.24}, "least": {"HSE06, relaxed": 0.16}, "most": {"HSE06, relaxed": 1.18}}, "the formation energy at charge −2, in eV": {"sites": 15, "mean": {"r²SCAN": -0.52, "HSE06": -0.62, "DD-PBE0": -1.32, "HISS": -1.65, "HSE06, relaxed": -0.7}, "standard_deviation": {"r²SCAN": 0.33, "HSE06": 0.37, "DD-PBE0": 0.37, "HISS": 0.43, "HSE06, relaxed": 0.37}, "least": {"r²SCAN": -1.13, "HSE06": -1.32, "DD-PBE0": -2.03, "HISS": -2.53, "HSE06, relaxed": -1.42}, "most": {"r²SCAN": 0.21, "HSE06": 0.16, "DD-PBE0": -0.53, "HISS": -0.79, "HSE06, relaxed": 0.08}, "HSE06's_mean_by_the_metals": {"In2Ga": "-0.81 at 4 sites", "In3Ga": "-0.50 at 7 sites"}}}